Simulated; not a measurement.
{"formula": "ZrMn2CP", "space_group": "Cmcm", "property": "electric field gradients and quadrupole couplings", "method": {"name": "r²SCAN", "program": "dft", "known_error": "In our tests on 74 crystals, none a known magnet or with a U, 83 quadrupole couplings lay typically 10% from the measured ones, but small ones can be far off, and in four salts with nearly degenerate d orbitals Fe's Mössbauer splittings were mostly 1.6 to 3 times too large."}, "notes": ["The gradients are for atoms at rest. Vzz is the tensor's principal value of largest size. A coupling is the size of eQVzz/h, for the isotope's tabulated quadrupole moment Q (Stone, IAEA, INDC(NDS)-0833, 2021).", "The gradients are those of the magnetic state, whose order, uneven filling of the orbitals or slight distortion can give a site a gradient or an asymmetry that the structure's symmetry forbids. Where it makes a site's atoms differ, the largest is given. An NQR line leaves out the hyperfine field of that order, which would split it.", "The remaining notes are on the crystal's structure and ground state.", "r²SCAN can give a metal moments that are too large, or that the real one lacks, and can choose the wrong order."], "caution": "Some of these results are doubtful; see the notes after them.", "structure": {"cell": {"a": 3.436, "b": 10.865, "c": 6.766}, "sites": [["Zr", "4c", 0, 0.4681, 0.25], ["Mn", "8f", 0, 0.1669, 0.0553], ["C", "4a", 0, 0, 0], ["P", "4c", 0, 0.7411, 0.25]], "relaxed_in": "r²SCAN", "starting_structure": "a calculated one, made by putting other elements into a structure from the Materials Project or the Crystallography Open Database and relaxing it with the learned potential PET-OMat"}, "values": {"sites": {"Zr": {"Vzz_1e21_V_per_m2": 9.23, "asymmetry": 0.15, "isotope": "91Zr", "quadrupole_coupling_size_MHz": 39.3, "highest_NQR_line_MHz": 11.7}, "Mn": {"Vzz_1e21_V_per_m2": -4.01, "asymmetry": 0.26, "Vzz_axis": "along b", "isotope": "55Mn", "quadrupole_coupling_size_MHz": 32.0, "highest_NQR_line_MHz": 9.47}, "C": {"Vzz_1e21_V_per_m2": -2.06, "asymmetry": 0.12}, "P": {"Vzz_1e21_V_per_m2": 3.15, "asymmetry": 0.21}}}, "ground_state": {"method": "r²SCAN", "program": "dft", "energy_above_hull_meV_per_atom": 66, "magnetic_order": "antiferromagnetic"}, "notes_on_the_results": {"notes": ["By Löwdin's projections, Mn's d orbitals hold 5.89 electrons, and dxy + dx²−y² − (dxz + dyz)/2 − dz² is +0.03, with z along the axis of Vzz. These counts move charge from anions to cations, so they compare only between sites with like neighbours, and to about 0.03 electron. A positive imbalance makes Vzz more positive, but uneven p orbitals, which aren't counted, often outweigh it.", "At Zr, C and P, a coarser mesh of k-points may change the gradient by up to a quarter, or by 0.04 × 10²¹ V/m² where it is small."]}, "run_times": {"this_property": ["r²SCAN single point with electric field gradients, 2 runs (20 atoms, spin-polarised): 64 s (336 k-points) and 89 s (728 k-points) on 16 vCPUs (AMD EPYC).", "r²SCAN single point (20 atoms, 336 k-points, spin-polarised): 74 s on 16 vCPUs (AMD EPYC).", "Together these used 61 vCPU-minutes."]}}